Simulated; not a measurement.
{"formula": "MoO2Te", "space_group": "P-1", "property": "lattice thermal conductivity", "of": {"temperature_K": 300}, "method": {"name": "the phonons' Boltzmann equation with three-phonon, four-phonon and isotope scattering but none by electrons or spins, and wave-like tunnelling between branches, on forces from r²SCAN+U", "program": "The DFT code, phono3py 4.13 and FourPhonon 1.3, with our own scripts for the force constants", "known_error": "In our test on six metals, against the lattice's part in published calculations that have the electrons' scattering, three came within 15% and three were about 2 to 4 times too high, and four carbides and nitrides that we checked for their high values were 4 to 9 times too high."}, "notes": ["The crystal is taken as perfectly ordered, and any mixing of its elements on one kind of site, as in a solid solution, would usually lower the conductivity, and greatly if their masses differ widely.", "The conductivity is a mean over directions, for the perfect lattice as it is at 0 K, whether or not that survives to this temperature.", "The force constants were fitted to the forces in 178 randomly displaced supercells, without the long-range forces of Born charges, which need a gap.", "The forces are those of the antiferromagnetic state that was calculated, at 0 K. Heat that the spins carry is left out, and so is their scattering of phonons. That scattering would lower the lattice's part, above all where the spins are disordered.", "The strongest bonds set the cubic forces' share, which says little of a loosely held atom.", "The carriers' medians are weighted by the heat that each mode carries, and that of the free path needn't be the product of the other two. These medians follow whichever modes still carry the heat, so more scattering can raise them.", "Branches are counted from the lowest at each wavevector.", "The phonons' mesh has 3,249 wavevectors, and a listed mode's share of the heat is that of all its equivalent wavevectors together. The modes nearest Γ also stand for the longer waves that the mesh misses, so their shares, and those of the lowest frequencies, depend on the mesh.", "Tunnelling between branches is in the conductivity, and is left out of the shares of the heat and of the medians.", "The grains' walls are taken to scatter every phonon. The values by axis within one grain include tunnelling.", "The heat capacity and the diffusivity too are the vibrations' alone.", "The supercells' electrons are smeared by 0.2 eV, which weakens any anomaly that comes from the Fermi surface.", "Wavevectors q are in the reciprocal axes of the conventional cell.", "The values leave out spin–orbit coupling.", "The remaining notes are on the crystal's structure and ground state.", "A non-collinear magnetic order, of which none was calculated, may be lower.", "r²SCAN+U can choose the wrong magnetic order, or give one to a crystal that really has none."], "caution": "Some of these results are doubtful; see the notes after them.", "structure": {"cell": {"a": 3.265, "b": 3.28, "c": 6.539, "alpha": 85.67, "beta": 79.14, "gamma": 63.39}, "sites": [["Mo", "1a", 0, 0, 0], ["O", "2i", 0.2809, 0.3459, 0.1554], ["Te", "1g", 0, 0.5, 0.5]], "relaxed_in": "r²SCAN+U (U = 2.7 eV on Mo)", "starting_structure": "a calculated one from the Alexandria database"}, "values": {"conductivity_W_per_m_K": 7.8, "conductivity_by_axis_W_per_m_K": {"a": 7.6, "b": 7.8, "c": 5.9}, "principal_conductivities_W_per_m_K": [5.8, 6.7, 11], "isotopically_pure_conductivity_W_per_m_K": 8.0, "conductivity_in_100_nm_grains_W_per_m_K": 6.1, "conductivity_by_axis_within_one_100_nm_grain_W_per_m_K": {"a": 6.2, "b": 6.3, "c": 4.4}, "frequency_below_which_heat_is_carried_in_100_nm_grains_cm-1": {"50%": 97, "90%": 231}, "percent_of_heat_by_the_lowest_three_branches_in_100_nm_grains": 51, "lattice_thermal_diffusivity_mm2_per_s": 3.4, "isochoric_heat_capacity_MJ_per_m3_K": 2.27, "heat_carriers": {"median_free_path_nm": 15, "median_speed_km_per_s": 2.6, "median_lifetime_ps": 6.0, "percent_of_heat_capacity_that_carries_half_the_heat": 5.0}, "frequency_below_which_heat_is_carried_cm-1": {"50%": 78, "90%": 211}, "percent_of_heat_by_frequency_cm-1": {"0 to 50": 29, "50 to 100": 31, "100 to 150": 18, "150 to 200": 11, "200 to 250": 5, "250 to 300": 1, "300 to 350": 1, "over 350": 5}, "percent_of_heat_by_branch": {"1": 17, "2": 21, "3": 20, "4": 15, "5": 11, "6": 10, "7 to 12": 6}, "modes_that_carry_the_most_heat": [{"branch": 3, "at": "q = (1/19, 0, 0)", "equivalent_wavevectors": 2, "frequency_cm-1": 35, "speed_km_per_s": 5.7, "lifetime_ps": 51, "percent_of_heat": 1.6}, {"branch": 3, "at": "q = (0, 1/19, 0)", "equivalent_wavevectors": 2, "frequency_cm-1": 34, "speed_km_per_s": 5.5, "lifetime_ps": 49, "percent_of_heat": 1.5}, {"branch": 3, "at": "q = (1/19, 0, 1/9)", "equivalent_wavevectors": 2, "frequency_cm-1": 34, "speed_km_per_s": 4.5, "lifetime_ps": 52, "percent_of_heat": 1.0}, {"branch": 3, "at": "q = (0, 1/19, −1/9)", "equivalent_wavevectors": 2, "frequency_cm-1": 39, "speed_km_per_s": 4.7, "lifetime_ps": 44, "percent_of_heat": 0.8}, {"branch": 2, "at": "q = (0, 1/19, 0)", "equivalent_wavevectors": 2, "frequency_cm-1": 14, "speed_km_per_s": 3.2, "lifetime_ps": 68, "percent_of_heat": 0.7}, {"branch": 3, "at": "q = (0, 0, 1/9)", "equivalent_wavevectors": 2, "frequency_cm-1": 34, "speed_km_per_s": 6.2, "lifetime_ps": 17, "percent_of_heat": 0.7}, {"branch": 2, "at": "q = (0, 0, 1/9)", "equivalent_wavevectors": 2, "frequency_cm-1": 12, "speed_km_per_s": 2.1, "lifetime_ps": 140, "percent_of_heat": 0.6}, {"branch": 2, "at": "q = (1/19, 0, 0)", "equivalent_wavevectors": 2, "frequency_cm-1": 16, "speed_km_per_s": 2.9, "lifetime_ps": 74, "percent_of_heat": 0.6}], "heat_capacity_weighted_anharmonic_linewidth_percent_of_frequency": 2.0, "cubic_forces_at_classical_thermal_displacements_percent_of_harmonic": 18, "four_phonon_percent_of_heat_carrying_phonons_scattering": 12, "tunnelling_percent_of_conductivity": 2}, "ground_state": {"method": "r²SCAN+U", "program": "dft", "energy_above_hull_meV_per_atom": 328, "magnetic_order": "antiferromagnetic", "kind_of_order_is_decided_in_this_method": false}, "notes_on_the_results": {"notes": ["The direction of the lowest principal value lies 9° from c.", "In r²SCAN+U the crystal has no gap, or one of under 0.1 eV. Heat that electrons carry, which is most of a good metal's, is left out, and so is their scattering of phonons. In our test, InAs, InSb and black phosphorus, whose calculated gaps are under 0.1 eV, came within 13% of their measured conductivities. Cu, TiC and θ-TaN came within 15% of the lattice's part in published calculations that have that scattering, but W was 4 times as high. Al was about 2 to 3.5 times as high as published even without it. TiN, HfN, TaC and NbC, which were checked for their high values, were 4 to 9 times as high as published lattice parts.", "The conductivity would be 16% higher without four-phonon scattering, and 2% lower in the relaxation-time approximation.", "Our own correction for the longest sound waves, which phono3py's mesh samples poorly, gives 6% of the conductivity.", "By the fitted force constants, the lowest optical mode at Γ is 89 cm⁻¹, moving the atoms mostly along a, with 50% of its kinetic energy on Te and 41% on Mo; and the lowest mode of the waves that double the cell, at q = (0, 0, 1/2), is 38 cm⁻¹, with 76% of its kinetic energy on Mo and 24% on O. Under 40 cm⁻¹ the fit can be off by tens of cm⁻¹, and can hide a weak instability. A mode can be low because its atoms are heavy, so these shares needn't show which atom is held most loosely.", "A separate calculation of its harmonic spectrum, by frozen waves, found no imaginary mode at its own wavevectors.", "The remaining notes are on the crystal's structure and ground state.", "The crystal's relaxation began in space group R-3m with 4 atoms in the primitive cell, and didn't keep that symmetry.", "Started from a learned potential's guess instead, DFT relaxes the crystal into another form, with space group P-1 and 20.55 Å³ per atom, which is 83 meV per atom lower, and which the energy above the hull doesn't count.", "Against the structure on which the magnetic orders were first compared, the lowest one's relaxation strains the crystal by up to 6.0% and shifts atoms by up to 0.05 Å.", "A U works against bonds between atoms of Mo or W, and favours moments in their place. In this crystal, atoms of Mo or W have moments, and their polyhedra share edges or faces. Not all such neighbours really bond. But if these do, their moments, their couplings and the gap may be false, and a form with shorter bonds may be more stable. An oxide may also seem much more stable than it is: of 36 with such moments, the U lowered the energy above the hull in 28, and by over 100 meV per atom in 11.", "The crystal comes out as a metal with its U, which suits insulators: a U favours moments, and an order of charges or orbitals that would open a gap can be missed."]}, "run_times": {"this_property": ["Drawing of randomly displaced supercells: 1 s on 4 vCPUs (Intel Xeon).", "r²SCAN+U single point, 182 runs (spin-polarised): from 31 s (24 atoms, 48 k-points) to 2.8 min (40 atoms, 96 k-points) on 16 vCPUs, summing to 4.8 h.", "phono3py and FourPhonon, phonon Boltzmann transport with three-phonon scattering and randomly sampled four-phonon processes, after a fit of force constants to given forces (4 atoms, 3,249 three-phonon q-points): 11 min on 16 vCPUs (AMD EPYC).", "Together these used 79 vCPU-hours."]}}